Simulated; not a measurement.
{"formula": "Cs2Rb3KH6", "space_group": "C2/m", "property": "spin–orbit splittings at the band edges", "method": {"name": "r²SCAN with spin–orbit coupling", "program": "dft", "known_error": "In our tests on 11 semiconductors with no atom heavier than tellurium, r²SCAN's split-off energies were typically 5% under the measured ones (in Carrier and Wei, arXiv:cond-mat/0403409), while its gaps are usually too narrow, and its spin splittings have had only one test against measurement (Sakano et al., arXiv:1205.3005)."}, "notes": ["The bands, and so the gap, were made self-consistent with spin–orbit coupling, with no atom moved.", "The crystal has an inversion, which with time reversal keeps every level twofold, so no band's spins are split.", "Coordinates of k are in the reciprocal axes of the conventional cell.", "The remaining notes are on the crystal's structure and ground state.", "The gap in r²SCAN+rVV10 is typically 20 to 30% too narrow, by our tests."], "structure": {"cell": {"a": 18.569, "b": 4.235, "c": 8.548, "beta": 103.29}, "sites": [["Cs", "4i", 0.3324, 0, 0.167], ["Rb", "2a", 0, 0, 0], ["Rb", "4i", 0.3351, 0, 0.6619], ["K", "2c", 0, 0, 0.5], ["H", "4i", 0.1609, 0, 0.0955], ["H", "4i", 0.1618, 0, 0.571], ["H", "4i", 0.4976, 0, 0.7368]], "relaxed_in": "r²SCAN+rVV10", "starting_structure": "a calculated one from the Alexandria database"}, "values": {"r²SCAN_gap_without_the_coupling_eV": 2.99, "r²SCAN_gap_with_the_coupling_eV": 2.99, "valence_top_at": "Γ", "conduction_bottom_at": "zone-boundary point k = (0.5, 0.5, 0)", "valence_spin_splitting_meV": 0, "valence_spin_splitting_coefficient_α_eV_Å": 0, "conduction_spin_splitting_meV": 0, "conduction_spin_splitting_coefficient_α_eV_Å": 0}, "ground_state": {"method": "r²SCAN+rVV10", "program": "dft", "energy_above_hull_meV_per_atom": 13, "magnetic_order": "none"}, "notes_on_the_results": {"notes": ["Without the coupling, neither edge is a threefold level that lies clear of the other bands, so no split-off energy is given."]}, "run_times": {"this_property": ["r²SCAN single point, 2 runs (12 atoms): 7 s (36 k-points) and 18 s (135 k-points) on 4 vCPUs (Intel Xeon).", "r²SCAN single point with band energies (12 atoms, 36 k-points, bands at 64 k-points): 11 s on 16 vCPUs (Intel Xeon).", "r²SCAN single point with band energies (12 atoms, 36 k-points, bands at 34 k-points): 11 s on 4 vCPUs (Intel Xeon).", "r²SCAN+SOC single point with band energies (12 atoms, 36 k-points, with a search for the band edges over many further k-points): 11 s on 16 vCPUs (Intel Xeon).", "Together these used 8.3 vCPU-minutes."]}}